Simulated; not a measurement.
{"title": "A matched pair for the selective deposition of Mo: MoO₂Cl₂, with SiMe₃(NMe₂) as the inhibitor, on H-terminated SiGe and on HfO₂", "precursor": "MoO₂Cl₂ [dichlorodioxomolybdenum]", "inhibitor": "SiMe₃(NMe₂) [(dimethylamino)trimethylsilane]", "co-reactant": "H₂ [hydrogen]", "series": ["Selective deposition: MoO₂Cl₂ [dichlorodioxomolybdenum], after SiMe₃(NMe₂) [(dimethylamino)trimethylsilane], on two surfaces. The first is each member in turn, and the second is amorphous HfO₂ with 6.7 OH per nm²"], "method": "Plane-wave PAW DFT, on periodic slabs. Learned potentials quenched any glass and proposed the poses and paths, and r²SCAN+rVV10 refined the lowest, so it gives the structures, bond lengths and charges. The other functionals' energies are single points on those structures, with hybrids only where the slab has a gap. A lower pose or path may exist, and only a few sorts of first reaction were searched. On a layer those were up to three sorts at what is left of the surface, and one attack on the inhibitor.", "known_errors": "Such calculations failed our test of whether they predict a measured selectivity. A kinetic rule, which we fixed beforehand, turned their energies into a call of growth on one surface, on the other, or with no selectivity. It was right for 22 of 50 published cases (44%), where always saying “no selectivity” is right for 25. Of the 25 selective cases it got 6 and had 3 backwards, and it called 9 of the other 25 selective. Where all the functionals agreed it was right for 19 of 38. On 24 further cases it got 11, as does that same guess. This tests the slabs, the energies and that rule together, and says nothing of any one energy's accuracy. The simpler comparisons of rates that are given here weren't tested themselves, and neither they nor the methods' agreement should be read as a forecast of whether or where a film grows. Each surface is one small, ideal patch, which is taken to stay as it is. A rate is that of the most reactive site that was found, however scarce, so a face with few such sites can seem as reactive as one with many. Steps, grain boundaries, dirt, later reactions, the precursor's decomposition in the gas and the growth of nuclei are left out, so a ratio of first steps' rates isn't a film's selectivity. This method's transition states missed our check against measurements: r²SCAN+rVV10 put 18 of 19, mostly of small molecules on silicon and metals, lower against the gas than experiments do, and was off by 0.38 eV on average (76% of their mean size, or 3.7 decades in a rate at 250 °C), and rev-vdW-DF2 by 0.30 eV (59%). A second check judged r²SCAN+rVV10's mean errors by pass marks that we fixed beforehand. Its measurements are mostly of small molecules, and its desorptions mostly of weakly bound ones, near 200 K. The 55 free-energy barriers to desorption from metals were 22% off, mostly too high, which passes, but is no better than guessing one value for all (rev-vdW-DF2 was 30% off, mostly too low, and misses). Without Au and Ag r²SCAN+rVV10's error is 32%, which would miss. The 31 on bare oxides and graphite were 18% off, which passes (rev-vdW-DF2 was 29% off, and misses). The 20 prefactors of desorption were 1.5 decades off, mostly too high, which only just passes, but is no better than guessing one value for all. The 16 free-energy barriers to a first reaction on metals were 26% off, mostly too low, which misses (rev-vdW-DF2 was 26% off, mostly too low, and misses). The 14 free-energy barriers to a layer's decomposition on metals were 51% off, mostly too high, which misses, and is no better than guessing one value for all (rev-vdW-DF2 was 50% off, and misses). The worst was four times too high, in a perfect layer that left its fragments no free site, and 3 more layers gave no value. The 10 chances that a precursor reacts at a collision were 4.2 decades off, too high in 8, which misses, and is no better than guessing one value for all (rev-vdW-DF2 was 4.0 decades off, too high in 8, and misses). About half of those references are our estimates from the dose that saturates a face, whereas the calculation is for its best site. The 12 chances that H₂ or CH₄ reacts at a collision with a metal were 1.6 decades off, too high in 12, which passes (rev-vdW-DF2 was 1.0 decades off, too high in 10, and passes). The 43 full layers' densities were 27% off, which misses. On metals the outcome was right for 42 of 43 molecules that react on heating, and 18 of 27 that leave whole, which misses. Another 5 of its slowest cases hadn't ended. No rate was checked for a precursor of Mo, Ru or Hf, on a native oxide, or for any precursor on a layer. Our H-terminated SiGe(100) is taken to keep all its H, but a dimer's loss of H₂ costs only 1.7 eV on average in r²SCAN+rVV10. So a hot face has some bare dimers, whose reactions are left out, and can outweigh those that are given.", "definitions": "Energies are electronic ones, in eV, with no zero-point term. A binding energy, a top and a reaction energy count from the surface and the molecule apart, and are negative where they lie lower. A reaction's top is its highest saddle, or what stands in for one, and its products may lie higher still. Its barrier is that top above the whole molecule's bound state, as it's given. No barrier was searched between that state and the gas or a path's start, so the desorption barrier is taken as the binding's size. A reaction's values are those of the site where its path was followed, and its product may lie lower at another. A table of the fastest reaction's rates takes each method's own fastest at each temperature. But on a layer each reaction's way in from the gas was followed too, and gives the top where it's the harder step. A layer's loss counts from the intact layer, with any co-reactant apart. It's that of one of the better-held molecules, so a weaker one may go sooner, and the last ones later. A method that has no value for it is given r²SCAN+rVV10's in the fates. Those and the uptakes are a freshly dosed layer's, before any co-reactant. A star marks what is bound to the surface, and ·H a molecule or ligand that has taken up a hydrogen.", "rates": {"about": "Rates are by transition-state theory, from each named method's energies on r²SCAN+rVV10's structures, with a value for each temperature. The spread is the range of the methods' logarithms. rev-vdW-DF2 and optB88-vdW are close kin, so their agreement shows little. Gases are ideal, with their translation, rigid rotation, symmetry number and spin. Calculated vibrations are r²SCAN+rVV10's harmonic ones, of the whole molecule and of the surface's light atoms that it engages. A small imaginary one counts as real, and any under 50 cm⁻¹ is raised to that. Vibrations from the clean face are r²SCAN+rVV10's harmonic ones for the same sort of state without the inhibitor, so they leave out any entropy that crowding takes. Estimated vibrations come from a rule of ours, which turns a gas's rigid motions into soft vibrations and is fitted to calculated ones, so their prefactors are only typical ones. On 919 calculated states, most of them outside that fit, it misses the free energy's thermal part by 12% on average (about 13-fold in a rate at 280 °C), and by far more with bulky ligands, so it's shifted to match a like calculated state where there is one. Every site is taken to cover 0.2 nm², to match the calculated one, to ignore its neighbours and to trap each molecule that strikes it while it's empty. Desorption follows from that by detailed balance. “At once” marks a constant over kT/h, about 10¹³ s⁻¹, where this theory fails and no spread is given. A reaction's rate is how fast an unreacted site is converted for good, if that were its only reaction. A product can fall back until its by-product leaves, or until a further step uses it up, which is assumed to take a second. Only the time that a site spends unreacted is counted, so a rate can exceed that step's. A layer's group that leaves as a molecule counts as lost only once it's in the gas. The rate includes the wait for a molecule, so it can't exceed the collisions, and methods that all reach that limit may still differ on the barrier. Tunnelling, other conformers and a weakly bound molecule's free gliding are left out, so the spread isn't the whole error. These are single steps on an ideal face, and not rates of growth.", "celsius": [250, 400, 550], "pressures_Pa": {"precursor": 10, "inhibitor": 100, "co-reactant": 100}}, "surfaces": {"H-terminated SiGe": {"is": "Si₀.₅Ge₀.₅(100)-(2×1), with one H on each dimer atom", "note": "The alloy is one random arrangement, with each layer half Ge and every dimer Si–Ge, whereas Ge gathers at a real face.", "slab's_band_edges_from_the_vacuum_eV": {"r²SCAN+rVV10": {"highest_filled": -5.06, "lowest_empty": -3.38}, "HSE06-D3(BJ)": {"highest_filled": -5.27, "lowest_empty": -3.2}}}, "HfO₂": {"is": "amorphous HfO₂ with 6.7 OH per nm²", "note": "This is one patch of 1.2 nm² of one glass, whose sites differ from each other and from other patches'.", "slab's_band_edges_from_the_vacuum_eV": {"r²SCAN+rVV10": {"highest_filled": -5.69, "lowest_empty": -1.4}, "HSE06-D3(BJ)": {"highest_filled": -6.39, "lowest_empty": -1.07}}}}, "precursor_on_the_clean_surfaces": {"H-terminated SiGe": {"cell": "1.22 nm², 80 atoms before the gas, 2×2 k-points and 540 eV", "whole_molecule": {"held_by": "no bond or hydrogen bond, going by distances", "shortest_distances_Å": {"its Mo to the face's H": 2.54}, "binding_energy_eV": {"r²SCAN+rVV10": -0.46, "rev-vdW-DF2": -0.38, "optB88-vdW": -0.53, "HSE06-D3(BJ)": -0.67, "spread": "0.29 eV (63%)"}, "vibrations": "calculated", "desorption": {"log10_rate_constant_per_second": {"r²SCAN+rVV10": ["at once", "at once", "at once"], "rev-vdW-DF2": ["at once", "at once", "at once"], "optB88-vdW": [12.5, "at once", "at once"], "HSE06-D3(BJ)": [11.2, 12.3, 13.0]}}}, "fastest_reaction_by_r²SCAN+rVV10_at_400_C": {"equation": "Ge–H* + MoO₂Cl₂ → Ge–Cl* + MoHO₂Cl", "sort": "a swap of its Cl for the hydrogen of the face's Ge–H", "lengths_at_its_top_Å": {"Ge–H, parting": 1.97, "Ge–Cl, forming": 2.56, "Mo–H, forming": 1.79}, "barrier_eV": {"r²SCAN+rVV10": 0.92, "rev-vdW-DF2": 0.78, "optB88-vdW": 0.79, "HSE06-D3(BJ)": 0.86, "spread": "0.14 eV (15%)"}, "reaction_energy_with_the_by_product_in_the_gas_eV": {"r²SCAN+rVV10": 0.7, "rev-vdW-DF2": 0.61, "optB88-vdW": 0.58, "HSE06-D3(BJ)": 0.55, "spread": "0.15 eV (21%)"}, "desorption_barrier_of_the_by_product_eV": {"r²SCAN+rVV10": 0.47, "rev-vdW-DF2": 0.4, "optB88-vdW": 0.51, "HSE06-D3(BJ)": 0.65, "spread": "0.25 eV (53%)"}, "vibrations": "calculated", "log10_prefactor_per_second_at_400_C": 12.3}, "log10_rate_of_the_fastest_reaction_per_site_per_second": {"r²SCAN+rVV10": [-5.3, -4.2, -3.4], "rev-vdW-DF2": [-4.8, -3.8, -3.1], "optB88-vdW": [-3.5, -2.8, -2.2], "HSE06-D3(BJ)": [-2.8, -2.2, -1.8], "spread": [2.5, 2.0, 1.6]}, "other_reactions": [{"equation": "Si–H* + MoO₂Cl₂ → Si–(MoO₂Cl₂·H)*", "r²SCAN+rVV10": {"reaction_energy_eV": -0.66}, "notes_on_the_results": {"doubts": ["At 400 °C its product mostly falls back."]}}, {"equation": "Si–H* + MoO₂Cl₂ → Si–Cl* + MoHO₂Cl", "r²SCAN+rVV10": {"reaction_energy_with_the_by_product_in_the_gas_eV": 0.53}}, {"equation": "MoO₂Cl₂ → MoO₂Cl₂*, with new covalent bonds", "doubts": ["Some of these results are doubtful; see the notes after them."], "r²SCAN+rVV10": {"reaction_energy_eV": -1.07}, "notes_on_the_results": {"doubts": ["At 400 °C its product mostly falls back.", "The total spin changes on its way, and that crossing wasn't calculated.", "Its reaction energy is that of a lower form of the product, to which no way was calculated."]}}, {"equation": "Ge–H* + MoO₂Cl₂ → Ge–(MoO₂Cl₂·H)*", "doubts": ["Some of these results are doubtful; see the notes after them."], "r²SCAN+rVV10": {"reaction_energy_eV": -0.15}, "notes_on_the_results": {"doubts": ["At 400 °C its product mostly falls back.", "Its saddle is DFT's version of a proposed path's top, and wasn't joined to the reactants and the product, so a higher one may lie on the way."]}}, {"equation": "Ge–H* + MoO₂Cl₂ → Ge–MoO₂Cl* + HCl", "r²SCAN+rVV10": {"reaction_energy_with_the_by_product_in_the_gas_eV": 0.45}}, {"equation": "MoO₂Cl₂ → MoO₂Cl* + Cl*, opening one of the face's Si–Ge bonds", "r²SCAN+rVV10": {"reaction_energy_eV": -0.15}, "notes_on_the_results": {"doubts": ["At 400 °C its product mostly falls back."]}}]}, "HfO₂": {"cell": "1.19 nm², 105 atoms before the gas, 1×1 k-points and 540 eV", "doubts": ["Some of these results are doubtful; see the notes after them."], "whole_molecule": {"held_by": "2 bonds between its Mo and the face's O, 1 bond between its O and the face's Hf, 1 hydrogen bond between its Cl and the face's H and 1 hydrogen bond between its O and the face's H", "shortest_distances_Å": {"its Mo to the face's O": 2.07, "its O to the face's Hf": 2.21, "its Cl to the face's H": 2.14}, "its_most_stretched_bond": "Mo–Cl, by 9%", "bader_charge_of_the_bound_molecule_e": -0.22, "binding_energy_eV": {"r²SCAN+rVV10": -1.92, "rev-vdW-DF2": -1.5, "optB88-vdW": -1.7, "HSE06-D3(BJ)": -1.88, "ωB97M-V": -1.86, "spread": "0.42 eV (22%)"}, "vibrations": "calculated", "desorption": {"log10_prefactor_per_second_at_400_C": 18.1, "log10_rate_constant_per_second": {"r²SCAN+rVV10": [0.8, 4.7, 7.1], "rev-vdW-DF2": [4.8, 7.8, 9.7], "optB88-vdW": [3.0, 6.4, 8.5], "HSE06-D3(BJ)": [1.3, 5.0, 7.4], "ωB97M-V": [1.4, 5.1, 7.5], "spread": [4.0, 3.1, 2.6]}}}, "fastest_reaction_by_r²SCAN+rVV10_at_400_C": {"equation": "O–H* + MoO₂Cl₂ → O–MoO₂Cl* + HCl", "doubts": ["Some of these results are doubtful; see the notes after them."], "sort": "exchange of its Cl with the face's O–H", "lengths_at_its_top_Å": {"O–H, parting": 1.37, "H–Cl, forming": 1.44, "Mo–O, forming": 1.89}, "barrier_eV": {"r²SCAN+rVV10": 0.59, "rev-vdW-DF2": 0.48, "optB88-vdW": 0.54, "HSE06-D3(BJ)": 0.46, "ωB97M-V": 0.71, "spread": "0.25 eV (42%)"}, "reaction_energy_with_the_by_product_in_the_gas_eV": {"r²SCAN+rVV10": -1.02, "rev-vdW-DF2": -0.77, "optB88-vdW": -0.89, "HSE06-D3(BJ)": -1.1, "ωB97M-V": -1.01, "spread": "0.33 eV (32%)"}, "the_same_with_the_product_settled_to_a_lower_form_which_the_rates_do_not_use_eV": {"r²SCAN+rVV10": -1.22, "rev-vdW-DF2": -0.93, "optB88-vdW": -1.05, "HSE06-D3(BJ)": -1.31, "ωB97M-V": -1.21, "spread": "0.38 eV (31%)"}, "desorption_barrier_of_the_by_product_eV": {"r²SCAN+rVV10": 0.36, "rev-vdW-DF2": 0.33, "optB88-vdW": 0.36, "HSE06-D3(BJ)": 0.38, "ωB97M-V": 0.28, "spread": "0.10 eV (28%)"}, "vibrations": "calculated", "log10_prefactor_per_second_at_400_C": 12.4, "notes_on_the_results": {"doubts": ["An approximate top stands in for its transition state, so its rate is rough.", "Its top is a saddle that a separate search of ours found, and wasn't converged again here."]}}, "log10_rate_of_the_fastest_reaction_per_site_per_second": {"r²SCAN+rVV10": [4.2, 4.2, 4.1], "rev-vdW-DF2": [4.2, 4.2, 4.0], "optB88-vdW": [4.2, 4.2, 4.1], "HSE06-D3(BJ)": [4.2, 4.2, 4.1], "ωB97M-V": [4.2, 4.2, 4.1], "spread": [0.0, 0.0, 0.1]}, "other_reactions": [{"equation": "MoO₂Cl₂ → MoO₂Cl* + Cl*", "doubts": ["Some of these results are doubtful; see the notes after them."], "r²SCAN+rVV10": {"reaction_energy_eV": -1.87}, "notes_on_the_results": {"doubts": ["At 400 °C its product mostly falls back.", "One of its bonds parts where no saddle was located, so its saddle is that of another stage.", "Its saddle is very loose, or another motion's."]}}, {"equation": "O–H* + MoO₂Cl₂ → O–MoOCl₂(OH)*", "doubts": ["Some of these results are doubtful; see the notes after them."], "r²SCAN+rVV10": {"reaction_energy_eV": -1.96}, "notes_on_the_results": {"doubts": ["At 400 °C its product mostly falls back.", "Its reaction energy is that of a lower form of the product, to which no way was calculated."]}}], "notes_on_the_results": {"doubts": ["D3's coefficients for Mo switch near these structures, by a step of about 0.09 eV for each such atom, so HSE06-D3(BJ)'s values are less sure."]}}}, "inhibitor_on_the_clean_surfaces": {"H-terminated SiGe": {"cell": "1.22 nm², 80 atoms before the gas, 2×2 k-points and 510 eV", "whole_molecule": {"held_by": "no bond or hydrogen bond, going by distances", "shortest_distances_Å": {"its N to the face's H": 2.22}, "binding_energy_eV": {"r²SCAN+rVV10": -0.46, "rev-vdW-DF2": -0.46, "optB88-vdW": -0.62, "HSE06-D3(BJ)": -0.59, "ωB97M-V": -0.54, "spread": "0.16 eV (35%)"}, "vibrations": "calculated", "desorption": {"log10_rate_constant_per_second": {"r²SCAN+rVV10": ["at once", "at once", "at once"], "rev-vdW-DF2": ["at once", "at once", "at once"], "optB88-vdW": [11.9, 13.0, "at once"], "HSE06-D3(BJ)": [12.2, "at once", "at once"], "ωB97M-V": [12.7, "at once", "at once"]}}}, "fastest_reaction_by_r²SCAN+rVV10_at_400_C": {"equation": "Ge–H* + SiMe₃(NMe₂) → Ge–SiMe₃* + HNMe₂", "sort": "exchange of its NMe₂ with the face's Ge–H", "lengths_at_its_top_Å": {"Ge–H, parting": 2.42, "H–N, forming": 1.02, "Si–Ge, forming": 2.82}, "barrier_eV": {"r²SCAN+rVV10": 0.9, "rev-vdW-DF2": 0.81, "optB88-vdW": 0.85, "HSE06-D3(BJ)": 0.84, "ωB97M-V": 1.0, "spread": "0.19 eV (21%)"}, "top_eV": {"r²SCAN+rVV10": 0.43, "rev-vdW-DF2": 0.35, "optB88-vdW": 0.23, "HSE06-D3(BJ)": 0.25, "ωB97M-V": 0.46, "spread": "0.23 eV (53%)"}, "reaction_energy_with_the_by_product_in_the_gas_eV": {"r²SCAN+rVV10": -0.07, "rev-vdW-DF2": -0.12, "optB88-vdW": -0.18, "HSE06-D3(BJ)": -0.32, "ωB97M-V": -0.08, "spread": "0.25 eV"}, "desorption_barrier_of_the_by_product_eV": {"r²SCAN+rVV10": 0.31, "rev-vdW-DF2": 0.3, "optB88-vdW": 0.4, "HSE06-D3(BJ)": 0.35, "ωB97M-V": 0.35, "spread": "0.10 eV (32%)"}, "vibrations": "calculated", "log10_prefactor_per_second_at_400_C": 10.9}, "log10_rate_of_the_fastest_reaction_per_site_per_second": {"r²SCAN+rVV10": [-7.2, -5.7, -4.8], "rev-vdW-DF2": [-6.4, -5.2, -4.3], "optB88-vdW": [-5.3, -4.3, -3.6], "HSE06-D3(BJ)": [-5.4, -4.4, -3.7], "ωB97M-V": [-7.5, -6.0, -5.0], "spread": [2.2, 1.7, 1.4]}, "other_reactions": [{"equation": "Si–H* + SiMe₃(NMe₂) → Si–SiMe₃* + HNMe₂", "r²SCAN+rVV10": {"top_eV": 0.73, "reaction_energy_with_the_by_product_in_the_gas_eV": 0.09}}, {"equation": "Si–H* + SiMe₃(NMe₂) → Si–NMe₂* + SiHMe₃", "r²SCAN+rVV10": {"top_eV": 0.78, "reaction_energy_with_the_by_product_in_the_gas_eV": -0.09}}]}, "HfO₂": {"cell": "1.19 nm², 105 atoms before the gas, 1×1 k-points and 540 eV", "whole_molecule": {"held_by": "1 bond between its N and the face's Hf", "shortest_distances_Å": {"its N to the face's Hf": 2.73}, "its_most_stretched_bond": "Si–N, by 4%", "bader_charge_of_the_bound_molecule_e": 0.02, "binding_energy_eV": {"r²SCAN+rVV10": -1.17, "rev-vdW-DF2": -0.89, "optB88-vdW": -1.18, "HSE06-D3(BJ)": -1.27, "ωB97M-V": -1.31, "spread": "0.42 eV (36%)"}, "vibrations": "calculated", "desorption": {"log10_prefactor_per_second_at_400_C": 19.1, "log10_rate_constant_per_second": {"r²SCAN+rVV10": [9.3, 11.5, 12.9], "rev-vdW-DF2": [12.1, "at once", "at once"], "optB88-vdW": [9.3, 11.5, 12.8], "HSE06-D3(BJ)": [8.4, 10.8, 12.3], "ωB97M-V": [8.0, 10.5, 12.0], "spread": [4.1, null, null]}}}, "fastest_reaction_by_r²SCAN+rVV10_at_400_C": {"equation": "O–H* + SiMe₃(NMe₂) → O–SiMe₃* + HNMe₂", "sort": "exchange of its NMe₂ with the face's O–H", "lengths_at_its_top_Å": {"O–H, parting": 1.67, "H–N, forming": 1.04, "Si–O, forming": 1.85}, "barrier_eV": {"r²SCAN+rVV10": 0.76, "rev-vdW-DF2": 0.59, "optB88-vdW": 0.73, "HSE06-D3(BJ)": 0.84, "ωB97M-V": 0.98, "spread": "0.39 eV (51%)"}, "top_eV": {"r²SCAN+rVV10": -0.41, "rev-vdW-DF2": -0.29, "optB88-vdW": -0.45, "HSE06-D3(BJ)": -0.43, "ωB97M-V": -0.33, "spread": "0.16 eV (39%)"}, "reaction_energy_with_the_by_product_in_the_gas_eV": {"r²SCAN+rVV10": -0.96, "rev-vdW-DF2": -0.85, "optB88-vdW": -0.94, "HSE06-D3(BJ)": -1.02, "ωB97M-V": -0.95, "spread": "0.17 eV (18%)"}, "desorption_barrier_of_the_by_product_eV": {"r²SCAN+rVV10": 0.95, "rev-vdW-DF2": 0.84, "optB88-vdW": 1.01, "HSE06-D3(BJ)": 0.97, "ωB97M-V": 0.93, "spread": "0.17 eV (18%)"}, "vibrations": "calculated", "log10_prefactor_per_second_at_400_C": 11.7}, "log10_rate_of_the_fastest_reaction_per_site_per_second": {"r²SCAN+rVV10": [0.4, -0.3, -0.6], "rev-vdW-DF2": [-0.8, -1.1, -1.4], "optB88-vdW": [0.7, 0.0, -0.4], "HSE06-D3(BJ)": [0.5, -0.1, -0.5], "ωB97M-V": [-0.4, -0.9, -1.1], "spread": [1.5, 1.1, 1.0]}, "other_reactions": [{"equation": "SiMe₃(NMe₂) → SiMe₃* + NMe₂*, with further changes of bonds", "doubts": ["Some of these results are doubtful; see the notes after them."], "r²SCAN+rVV10": {"top_eV": 0.26, "reaction_energy_eV": -1.41}, "notes_on_the_results": {"doubts": ["Bonds other than its own changed too, and the energies include that.", "Its reaction energy is that of a lower form of the product, to which no way was calculated."]}}]}}, "inhibitor_layers": {"H-terminated SiGe": {"form": "a layer of SiC₃H₉ from SiMe₃(NMe₂), held by Si–Ge bonds, in place of some of the face's H (SiMe₃(NMe₂) + H* → SiC₃H₉* + C₂H₇N)", "molecules_in_the_cell": 3, "molecules_per_nm2": 2.4, "height_Å": 4.4, "bonds_to_the_face": {"Si–Ge": {"for_each_molecule": 1.0, "mean_Å": 2.4}}, "share_of_the_face_hidden_from_above": 0.74, "widest_opening_from_above_Å": 3.9, "widest_opening_with_one_missing_Å": 4.3, "energy_of_adding_the_first_eV": {"r²SCAN+rVV10": -0.08, "rev-vdW-DF2": -0.14, "optB88-vdW": -0.2, "HSE06-D3(BJ)": -0.33, "ωB97M-V": -0.09, "spread": "0.25 eV"}, "notes_on_the_results": {"doubts": ["By r²SCAN+rVV10 this form wouldn't be taken up in 100 s at 100 Pa and then stay for a second, between 100 and 300 °C, so the layer may not form."]}}, "HfO₂": {"height_Å": 3.5, "bonds_to_the_face": {"Si–O": {"for_each_molecule": 1.0, "mean_Å": 1.66}}, "share_of_the_face_hidden_from_above": 0.76, "widest_opening_from_above_Å": 3.5, "widest_opening_with_one_missing_Å": 5.1, "face's_protons_left_in_the_cell": {"O–H": 5}, "energy_of_adding_the_first_eV": {"r²SCAN+rVV10": -1.02, "rev-vdW-DF2": -0.89, "optB88-vdW": -1.01, "HSE06-D3(BJ)": -1.08, "ωB97M-V": -1.03, "spread": "0.19 eV (19%)"}, "loss_by_heat": {"equation": "C₃H₉OSi* + H* → C₃H₁₀OSi", "top_eV": {"r²SCAN+rVV10": 0.8, "rev-vdW-DF2": 0.73, "optB88-vdW": 0.74, "HSE06-D3(BJ)": 0.8, "ωB97M-V": 0.88, "spread": "0.15 eV (19%)"}, "note": "In r²SCAN+rVV10 its top is crossed far faster than this, and the rate is set by the escape of what leaves.", "reaction_energy_with_the_by_product_adsorbed_eV": {"r²SCAN+rVV10": 0.79, "rev-vdW-DF2": 0.72, "optB88-vdW": 0.72, "HSE06-D3(BJ)": 0.78, "ωB97M-V": 0.82, "spread": "0.10 eV (13%)"}, "reaction_energy_with_the_by_product_in_the_gas_eV": {"r²SCAN+rVV10": 2.28, "rev-vdW-DF2": 2.02, "optB88-vdW": 2.25, "HSE06-D3(BJ)": 2.31, "ωB97M-V": 2.36, "spread": "0.34 eV (15%)"}, "vibrations": "calculated", "log10_rate_per_molecule_per_second": {"r²SCAN+rVV10": [-2.8, 1.8, 4.7], "rev-vdW-DF2": [-0.3, 3.8, 6.3], "optB88-vdW": [2.0, 4.9], "HSE06-D3(BJ)": [-3.1, 1.6, 4.5], "ωB97M-V": [-3.6, 1.2, 4.2]}}, "loss_by_H₂": {"equation": "C₃H₉OSi* + H₂ → C₃H₁₀OSi + H*", "top_eV": {"r²SCAN+rVV10": 1.52, "rev-vdW-DF2": 1.53, "optB88-vdW": 1.58, "HSE06-D3(BJ)": 1.52, "ωB97M-V": 1.61, "spread": "0.09 eV (6%)"}, "reaction_energy_with_the_by_product_in_the_gas_eV": {"r²SCAN+rVV10": 2.01, "rev-vdW-DF2": 1.93, "optB88-vdW": 2.15, "HSE06-D3(BJ)": 1.98, "ωB97M-V": 1.98, "spread": "0.22 eV (11%)"}, "vibrations": "calculated", "log10_rate_per_molecule_per_second": {"r²SCAN+rVV10": [-12.2, -8.9, -6.7], "rev-vdW-DF2": [-12.3, -8.9, -6.8], "optB88-vdW": [-12.9, -9.3, -7.1], "HSE06-D3(BJ)": [-12.2, -8.8, -6.7], "ωB97M-V": [-13.1, -9.6, -7.3], "spread": [0.9, 0.8, 0.6]}}}}, "precursor_on_a_full_layer": {"H-terminated SiGe": "It wasn't calculated, since this layer isn't shown to stay at any of these temperatures, by any of the methods.", "HfO₂": {"note": "These take the layer as given, though r²SCAN+rVV10 doesn't show it to stay at 400 or 550 °C.", "cell": "1.19 nm², with 141 atoms in the slab and its layer, 1×1 k-points and a cutoff of 540 eV", "not_searched": ["The clean face's reaction O–H* + MoO₂Cl₂ → O–MoOCl₂(OH)* wasn't searched here."], "whole_molecule": {"held_by": "bonding of its Mo to the face's O and hydrogen bonding of its O to the face's H", "shortest_distances_Å": {"its O to the face's H": 1.75, "its Mo to the face's O": 2.07}, "height_of_its_Mo_above_the_undisturbed_layer's_highest_heavy_atom_Å": -3.2, "bader_charge_of_the_bound_molecule_e": -0.25, "binding_energy_eV": {"r²SCAN+rVV10": -1.19, "rev-vdW-DF2": -0.83, "optB88-vdW": -1.09, "HSE06-D3(BJ)": -1.43, "spread": "0.60 eV (50%)"}, "vibrations": "estimated", "desorption": {"log10_prefactor_per_second_at_400_C": 17.8, "log10_rate_constant_per_second": {"r²SCAN+rVV10": [6.8, 9.2, 10.8], "rev-vdW-DF2": [10.3, 12.0, 13.0], "optB88-vdW": [7.7, 10.0, 11.4], "HSE06-D3(BJ)": [4.5, 7.5, 9.4], "spread": [5.8, 4.5, 3.6]}}}, "fastest_reaction_by_r²SCAN+rVV10_at_400_C": {"equation": "O–H* + MoO₂Cl₂ → O–MoO₂Cl* + HCl", "doubts": ["Some of these results are doubtful; see the notes after them."], "sort": "exchange of its Cl with the face's O–H", "lengths_at_its_top_Å": {"O–H, parting": 2.22, "H–Cl, forming": 1.3, "Mo–O, forming": 1.89}, "barrier_eV": {"r²SCAN+rVV10": 0.88, "rev-vdW-DF2": 0.82, "optB88-vdW": 0.8, "HSE06-D3(BJ)": 0.85, "spread": "0.08 eV (9%)"}, "top_eV": {"r²SCAN+rVV10": -0.32, "rev-vdW-DF2": -0.01, "optB88-vdW": -0.29, "HSE06-D3(BJ)": -0.58, "spread": "0.57 eV (178%)"}, "reaction_energy_with_the_by_product_in_the_gas_eV": {"r²SCAN+rVV10": -0.33, "rev-vdW-DF2": -0.16, "optB88-vdW": -0.36, "HSE06-D3(BJ)": -0.64, "spread": "0.48 eV (145%)"}, "vibrations": "calculated and from the clean face and estimated", "log10_prefactor_per_second_at_400_C": 13.2, "notes_on_the_results": {"doubts": ["Its saddle wasn't followed down to the reactants and the products.", "In the learned potential its products didn't keep the equation's bonds while they lay together on the surface, so only their energy apart is given.", "Other bonds changed too, or an inhibitor was pushed up, and the energies include that."]}}, "log10_rate_of_the_fastest_reaction_per_site_per_second": {"r²SCAN+rVV10": [2.2, 1.5, 1.2], "rev-vdW-DF2": [-0.8, -0.8, -0.7], "optB88-vdW": [1.9, 1.3, 1.0], "HSE06-D3(BJ)": [4.0, 3.4, 2.7], "spread": [4.8, 4.2, 3.4]}, "other_reactions": [{"equation": "MoO₂Cl₂ → MoO₂Cl* + Cl*", "doubts": ["Some of these results are doubtful; see the notes after them."], "r²SCAN+rVV10": {"top_eV": 0.03}, "notes_on_the_results": {"doubts": ["At 400 °C its product mostly falls back.", "Other bonds changed too, or an inhibitor was pushed up, and the energies include that."]}}, {"equation": "O–[C₃H₉Si]* + MoO₂Cl₂ → O–MoOCl₂(O[C₃H₉Si])*, where the inhibitor's group is in square brackets", "doubts": ["Some of these results are doubtful; see the notes after them."], "r²SCAN+rVV10": {"top_eV": 0.26}, "notes_on_the_results": {"doubts": ["At 400 °C its product mostly falls back.", "Its saddle wasn't followed down to the reactants and the products."]}}]}}, "precursor_on_a_layer_with_one_molecule_missing": {"H-terminated SiGe": "It wasn't calculated, since this layer isn't shown to stay at any of these temperatures, by any of the methods.", "HfO₂": {"note": "These take the layer as given, though r²SCAN+rVV10 doesn't show it to stay at 400 or 550 °C.", "cell": "1.19 nm², with 129 atoms in the slab and its layer, 1×1 k-points and a cutoff of 540 eV", "doubts": ["Some of these results are doubtful; see the notes after them."], "not_searched": ["The clean face's reaction O–H* + MoO₂Cl₂ → O–MoOCl₂(OH)* wasn't searched here."], "whole_molecule": {"held_by": "bonding of its Mo to the face's O, bonding of its O to the face's Hf and hydrogen bonding of its Cl to the face's H", "shortest_distances_Å": {"its Mo to the face's O": 2.08, "its O to the face's Hf": 2.37}, "height_of_its_Mo_above_the_undisturbed_layer's_highest_heavy_atom_Å": -3.4, "bader_charge_of_the_bound_molecule_e": -0.22, "binding_energy_eV": {"r²SCAN+rVV10": -1.61, "rev-vdW-DF2": -1.21, "optB88-vdW": -1.47, "HSE06-D3(BJ)": -1.74, "spread": "0.53 eV (33%)"}, "vibrations": "estimated", "desorption": {"log10_prefactor_per_second_at_400_C": 18.7, "log10_rate_constant_per_second": {"r²SCAN+rVV10": [3.4, 6.8, 9.0], "rev-vdW-DF2": [7.2, 9.8, 11.4], "optB88-vdW": [4.7, 7.8, 9.8], "HSE06-D3(BJ)": [2.1, 5.8, 8.1], "spread": [5.1, 4.0, 3.3]}}}, "fastest_reaction_by_r²SCAN+rVV10_at_400_C": {"equation": "O–H* + MoO₂Cl₂ → O–MoO₂Cl* + HCl", "sort": "exchange of its Cl with the face's O–H", "lengths_at_its_top_Å": {"O–H, parting": 1.11, "H–Cl, forming": 1.7, "Mo–O, forming": 1.92}, "barrier_eV": {"r²SCAN+rVV10": 0.75, "rev-vdW-DF2": 0.68, "optB88-vdW": 0.69, "HSE06-D3(BJ)": 0.73, "spread": "0.07 eV (9%)"}, "top_eV": {"r²SCAN+rVV10": -0.85, "rev-vdW-DF2": -0.54, "optB88-vdW": -0.78, "HSE06-D3(BJ)": -1.02, "spread": "0.48 eV (56%)"}, "reaction_energy_with_the_by_product_in_the_gas_eV": {"r²SCAN+rVV10": -0.74, "rev-vdW-DF2": -0.57, "optB88-vdW": -0.72, "HSE06-D3(BJ)": -0.94, "spread": "0.37 eV (50%)"}, "desorption_barrier_of_the_by_product_eV": {"r²SCAN+rVV10": 0.41, "rev-vdW-DF2": 0.37, "optB88-vdW": 0.47, "HSE06-D3(BJ)": 0.44, "spread": "0.10 eV (24%)"}, "vibrations": "calculated and from the clean face and estimated", "log10_prefactor_per_second_at_400_C": 13.2}, "log10_rate_of_the_fastest_reaction_per_site_per_second": {"r²SCAN+rVV10": [4.2, 4.1, 3.6], "rev-vdW-DF2": [3.6, 2.5, 1.8], "optB88-vdW": [4.2, 3.9, 3.2], "HSE06-D3(BJ)": [4.2, 4.2, 4.0], "spread": [0.6, 1.7, 2.2]}, "other_reactions": [{"equation": "MoO₂Cl₂ → MoO₂Cl* + Cl*", "doubts": ["Some of these results are doubtful; see the notes after them."], "notes_on_the_results": {"doubts": ["Its top is a constrained structure, and no saddle.", "At 400 °C its product mostly falls back.", "No top was located before its product, and none is given. A constrained structure beyond that product stands in for one in its rates, which would be about the same without it.", "Other bonds changed too, or an inhibitor was pushed up, and the energies include that."]}}, {"equation": "O–[C₃H₉Si]* + MoO₂Cl₂ → O–MoOCl₂(O[C₃H₉Si])*, where the inhibitor's group is in square brackets", "r²SCAN+rVV10": {"top_eV": 0.53, "reaction_energy_eV": -1.46}}], "notes_on_the_results": {"doubts": ["D3's coefficients for Mo switch near these structures, by a step of about 0.12 eV for each such atom, so HSE06-D3(BJ)'s values are less sure."]}}}, "comparison": {"about": "These are calculated steps on ideal slabs, and no forecast of whether or where a film grows, even where the methods agree. A rule that we built on such steps called 22 of 50 published cases of selective deposition rightly (44%), where always saying “no selectivity” gets 25. What follows comes from the same states as the rates above. The precursor's uptake is how often an empty site gains it for at least a second. Where the bound molecule stays that long, every collision is assumed to count, less any that a calculated saddle before that state turns back. Otherwise it's the collisions times the chance of its likeliest reaction that leaves its central atom there. It has a range where a product can fall back or carry that atom off, or where the whole molecule, if it ignored its neighbours, would fill most sites but leaves within a second, as the further step that uses that state up takes a second or no time. Where r²SCAN+rVV10 has a by-product leave within that second, its calculated exit is the further step, and gives no range. By our own criterion the inhibitor stays where a lone molecule takes the layer's form within 100 s at 100 Pa, and then can't return to the gas within a second. A form that loses an H to a metal, or an acidic one to a bare metallic nitride's N or a metal's adsorbed O (whose hop to the metal is assumed), stays instead unless it's over 0.2 eV uphill in free energy, with that H adsorbed or gone as H₂ at 0.1 Pa, and always where we lack the H's energy. The layer is then taken to be complete, unless heat removes one of its molecules, or takes one over the top of a scission on a metal (other than a β hydrogen's), within a second, which may only thin it, and the precursor then has no rate. Nor has it where a form that wouldn't last crosses such a top, or loses one of two fragments other than H, sooner than it returns to the gas. Otherwise, where no form stays the surface is taken to be clean, though a few molecules may still break there, and where only another form does, whose layer wasn't calculated, the precursor has no rate. A layer is full by our own cut-off on what a further molecule gains, and a missing molecule's site is as it was before the inhibitor came. Further bonds, cross-links and reactions of a molecule's leftover ligands are left out, and only a few sorts of loss were searched. A form that has given off a by-product is assumed not to return, though on a hydroxylated oxide it might, by taking a neighbouring OH's proton.", "the_inhibitor's_fate": {"H-terminated SiGe": {"r²SCAN+rVV10": ["reacts too slowly to stay", "reacts too slowly to stay", "reacts too slowly to stay"], "rev-vdW-DF2": ["reacts too slowly to stay", "reacts too slowly to stay", "reacts too slowly to stay"], "optB88-vdW": ["reacts too slowly to stay", "reacts too slowly to stay", "reacts too slowly to stay"], "HSE06-D3(BJ)": ["reacts too slowly to stay", "reacts too slowly to stay", "reacts too slowly to stay"], "ωB97M-V": ["reacts too slowly to stay", "reacts too slowly to stay", "reacts too slowly to stay"]}, "HfO₂": {"r²SCAN+rVV10": ["stays", "thins or decomposes", "thins or decomposes"], "rev-vdW-DF2": ["stays", "thins or decomposes", "thins or decomposes"], "optB88-vdW": ["stays", "thins or decomposes", "thins or decomposes"], "HSE06-D3(BJ)": ["stays", "thins or decomposes", "thins or decomposes"], "ωB97M-V": ["stays", "thins or decomposes", "thins or decomposes"]}}, "log10_of_the_precursor's_uptake_on_H-terminated SiGe_over_that_on_HfO₂": {"without the inhibitor": {"r²SCAN+rVV10": ["-9.8 to -7.1", "-9.1 to -6.5", "-8.1 to -6.0"], "rev-vdW-DF2": ["-9.9 to -7.3", "-9.2 to -6.6", "-8.0 to -6.0"], "optB88-vdW": ["-8.6 to -6.2", "-8.5 to -5.8", "-7.5 to -5.5"], "HSE06-D3(BJ)": ["-8.2 to -5.4", "-7.3 to -5.1", "-6.5 to -4.9"], "spread": [1.9, 1.9, 1.6]}}, "at_400_C": {"the inhibitor": "By r²SCAN+rVV10, on H-terminated SiGe the inhibitor reacts too slowly to stay, and on HfO₂ it thins or decomposes. On HfO₂ heat removes a better-held molecule of the layer in about 10^-2 s (C₃H₉OSi* + H* → C₃H₁₀OSi, +2.3 eV). What that leaves can differ from the calculated gap.", "without the inhibitor": "By r²SCAN+rVV10, on H-terminated SiGe the precursor is taken up by reacting (Ge–H* + MoO₂Cl₂ → Ge–MoO₂Cl* + HCl), at about 10^-5 s⁻¹, or at about 10^-2 s⁻¹ if the product of another path (Si–H* + MoO₂Cl₂ → Si–(MoO₂Cl₂·H)*), which can fall back, is used up at once. On H-terminated SiGe every H is taken to stay, but some may leave as H₂ at this temperature, and the uptake at the freed atoms, which is left out, could be far faster and so overturn any lead of the other face's. On HfO₂ the precursor is taken up by reacting (O–H* + MoO₂Cl₂ → O–MoO₂Cl* + HCl), at very roughly 10^4 s⁻¹. On HfO₂ the top is approximate, so the rate is rough. Its calculated uptake is at least tenfold faster on HfO₂ by all 4 methods."}}}